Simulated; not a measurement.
{"formula": "GeSi2Se6", "space_group": "C2/c", "property": "electronic permittivity and Born charges", "method": {"name": "HSE06 perturbation theory, with the ions held, on the structure from r²SCAN+rVV10", "program": "dft", "known_error": "In our tests of HSE06 on 19 crystals without moments, the electronic permittivity was typically 2% from the measured one, and at worst 35% too low."}, "notes": ["The indices and the reflectance, at normal incidence, hold well below the gap and above the vibrations, and the polarisability is by Clausius and Mossotti's relation. A single permittivity is a mean over directions, and the single index and the reflectance follow from the mean electronic permittivity. The principal indices are listed lowest first, and the birefringence is their spread.", "Tensors have x along a and y in the plane of a and b, and a Born tensor is that of the atom at its site's listed position, with a row for each direction of the field. An element's sites are numbered in the structure's order.", "The structure's stability wasn't tested in HSE06.", "The remaining notes are on the crystal's structure and ground state.", "The gap in r²SCAN+rVV10 is typically 20 to 30% too narrow, by our tests."], "caution": "Some of these results are doubtful; see the notes after them.", "values": {"electronic_permittivity": 6.39, "refractive_index": 2.53, "principal_refractive_indices": [2.436, 2.538, 2.606], "birefringence": 0.17, "reflectance_below_the_gap": 0.188, "electronic_polarisability_Å3_per_formula_unit": 35.9, "electronic_permittivity_tensor": [[6.69, 0, 0.28], [0, 6.44, 0], [0.28, 0, 6.04]], "born_charges_e": [{"site": "Ge", "mean": 2.82, "tensor": [[3.07, 0, 0.64], [0, 3.04, 0], [0.4, 0, 2.34]]}, {"site": "Si", "mean": 2.83, "tensor": [[3.11, 1.17, 0.16], [-1.05, 2.84, 0.58], [0.2, -0.36, 2.53]]}, {"site": "Se1", "mean": -1.49, "tensor": [[-2.06, 0.33, -0.69], [0.57, -1.02, 0.3], [-0.74, 0.31, -1.4]]}, {"site": "Se2", "mean": -1.31, "tensor": [[-1.46, -0.87, -0.25], [-0.62, -1.79, -0.43], [-0.14, -0.25, -0.69]]}, {"site": "Se3", "mean": -1.43, "tensor": [[-1.12, 0.16, 0.45], [0.1, -1.55, -0.62], [0.48, -0.65, -1.62]]}]}, "structure": {"cell": {"a": 13.067, "b": 13.271, "c": 6.034, "beta": 116.63}, "sites": [["Ge", "4e", 0, 0.2022, 0.25], ["Si", "8f", 0.2113, 0.4179, 0.3449], ["Se", "8f", 0.1038, 0.0911, 0.5918], ["Se", "8f", 0.1214, 0.2808, 0.1062], ["Se", "8f", 0.1524, 0.4294, 0.646]], "relaxed_in": "r²SCAN+rVV10", "starting_structure": "a calculated one from the Alexandria database"}, "ground_state": {"method": "r²SCAN+rVV10", "program": "dft", "energy_above_hull_meV_per_atom": 54, "magnetic_order": "none"}, "notes_on_the_results": {"notes": ["Where the gap without exact exchange is narrow or closed, as it is here, HSE06's electronic permittivity can be far off."]}, "run_times": {"this_property": ["HSE06 single point (18 atoms, 18 k-points): 27 s on 16 vCPUs (AMD EPYC).", "HSE06 DFPT permittivity and Born charges with their ground state (18 atoms, 18 k-points, further k-points of its own for the field's response): 2.5 min on 32 vCPUs (AMD EPYC).", "Together these used 87 vCPU-minutes."]}}